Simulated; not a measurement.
{"formula": "Pb2GeS4", "space_group": "P2_1/c", "property": "electronic permittivity and Born charges", "method": {"name": "HSE06 perturbation theory, with the ions held, on the structure from r²SCAN+rVV10", "program": "dft", "known_error": "In our tests of HSE06 on 19 crystals without moments, the electronic permittivity was typically 2% from the measured one, and at worst 35% too low."}, "notes": ["The indices and the reflectance, at normal incidence, hold well below the gap and above the vibrations, and the polarisability is by Clausius and Mossotti's relation. A single permittivity is a mean over directions, and the single index and the reflectance follow from the mean electronic permittivity. The principal indices are listed lowest first, and the birefringence is their spread.", "Tensors have x along a and y in the plane of a and b, and a Born tensor is that of the atom at its site's listed position, with a row for each direction of the field. An element's sites are numbered in the structure's order.", "The structure's stability wasn't tested in HSE06.", "The values leave out spin–orbit coupling.", "The remaining notes are on the crystal's structure and ground state.", "The gap in r²SCAN+rVV10 is typically 20 to 30% too narrow, by our tests.", "With spin–orbit coupling a gap in r²SCAN+rVV10 is usually too narrow, so it needn't be nearer the real one than the gap without."], "caution": "Some of these results are doubtful; see the notes after them.", "values": {"electronic_permittivity": 7.2, "refractive_index": 2.68, "principal_refractive_indices": [2.597, 2.651, 2.798], "birefringence": 0.2, "reflectance_below_the_gap": 0.209, "electronic_polarisability_Å3_per_formula_unit": 28.7, "electronic_permittivity_tensor": [[7.05, 0, -0.14], [0, 6.75, 0], [-0.14, 0, 7.8]], "born_charges_e": [{"site": "Pb1", "mean": 3.58, "tensor": [[3.84, -0.52, 0.01], [-0.84, 3.24, -0.53], [-0.27, -0.28, 3.65]]}, {"site": "Pb2", "mean": 3.67, "tensor": [[3.56, 0.2, -0.31], [0.39, 3.2, 0.46], [-0.05, 0.41, 4.25]]}, {"site": "Ge", "mean": 2.79, "tensor": [[2.17, 0.5, -0.03], [0.52, 2.8, 0.61], [0.01, 0.03, 3.41]]}, {"site": "S1", "mean": -2.47, "tensor": [[-1.99, -0.23, -0.22], [-0.2, -1.93, -0.05], [-0.16, 0.27, -3.47]]}, {"site": "S2", "mean": -2.64, "tensor": [[-2.14, 0.42, 0.73], [0.47, -2.98, -0.38], [0.57, -0.56, -2.79]]}, {"site": "S3", "mean": -2.41, "tensor": [[-2.68, 0.02, -0.34], [0.23, -1.71, 0.22], [-0.17, -0.01, -2.83]]}, {"site": "S4", "mean": -2.54, "tensor": [[-2.77, -0.16, 0.16], [-0.09, -2.62, 0.42], [0.06, -0.07, -2.21]]}]}, "structure": {"cell": {"a": 7.966, "b": 9.04, "c": 10.878, "beta": 114.25}, "sites": [["Pb", "4e", 0.0387, 0.1768, 0.3406], ["Pb", "4e", 0.407, 0.0611, 0.1523], ["Ge", "4e", 0.286, 0.6892, 0.9941], ["S", "4e", 0.0811, 0.632, 0.4422], ["S", "4e", 0.2301, 0.5891, 0.7961], ["S", "4e", 0.2481, 0.5157, 0.1258], ["S", "4e", 0.4433, 0.2022, 0.8993]], "relaxed_in": "r²SCAN+rVV10", "starting_structure": "a measured one from the Crystallography Open Database"}, "ground_state": {"method": "r²SCAN+rVV10", "program": "dft", "energy_above_hull_meV_per_atom": 0, "magnetic_order": "none"}, "notes_on_the_results": {"notes": ["Those differ slightly, which adds to the error of any difference between the runs, and can by itself fail a check.", "The field's first k-mesh was too coarse, so HSE06's response is from a finer one.", "The remaining notes are on the crystal's structure and ground state.", "The ground state's band edges weren't searched for again with spin–orbit coupling, so its gap with that may be too wide."]}, "run_times": {"this_property": ["HSE06 single point (28 atoms, 6 k-points): 33 s on 16 vCPUs (Intel Xeon).", "HSE06 DFPT permittivity and Born charges with their ground state (28 atoms, 6 k-points): 16 min on 32 vCPUs (AMD EPYC).", "r²SCAN DFPT permittivity and Born charges with their ground state (28 atoms, 6 k-points): 3.5 min on 16 vCPUs (Intel Xeon).", "r²SCAN DFPT permittivity and Born charges with their ground state (28 atoms, 24 k-points, further k-points of its own for the field's response): 1.7 min on 16 vCPUs (Intel Xeon).", "HSE06 DFPT permittivity and Born charges with their ground state (28 atoms, 24 k-points, further k-points of its own for the field's response): 3.3 min on 32 vCPUs (AMD EPYC).", "Together these used 12 vCPU-hours."]}}